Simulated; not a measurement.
{"formula": "Li2MgGeBr6", "space_group": "R3", "property": "relaxed structure and formation energy", "method": {"name": "r²SCAN+rVV10", "program": "dft"}, "notes": ["A learned potential took the relaxation's first steps, and DFT finished it. No distortion of lower symmetry was looked for, except any that an order of spins or orbitals brings, so the crystal may be unstable against one.", "The hull is built from a list of measured and predicted phases of these elements, in the same method. Most of those were relaxed by a learned potential and then loosely by DFT, which in a few left the potential's cell as it was.", "A label such as Li1 counts that element's sites, in the structure's order.", "The formation energy is relative to bcc Li, hcp Mg, diamond Ge and solid Br₂.", "Our list of phases has no other structure of this formula, so none was compared.", "The gap of a halide in r²SCAN+rVV10 is typically 25 to 35% too narrow, by our tests."], "structure": {"cell": {"a": 6.769, "c": 18.726}, "sites": [["Li", "3a", 0, 0, 0], ["Li", "3a", 0, 0, 0.4948], ["Mg", "3a", 0, 0, 0.6852], ["Ge", "3a", 0, 0, 0.1874], ["Br", "9b", 0.0107, 0.6941, 0.5938], ["Br", "9b", 0.009, 0.3405, 0.7569]], "relaxed_in": "r²SCAN+rVV10", "before_relaxation": {"source": "a calculated one from the Alexandria database", "space_group": "R3", "cell": {"a": 6.889, "c": 18.959}, "sites": [["Li", "3a", 0, 0, 0], ["Li", "3a", 0, 0, 0.496], ["Mg", "3a", 0, 0, 0.6856], ["Ge", "3a", 0, 0, 0.1876], ["Br", "9b", 0.0085, 0.6958, 0.5945], ["Br", "9b", 0.0135, 0.3422, 0.7576]]}}, "values": {"formation_energy_eV_per_atom": -1.34, "energy_above_hull_meV_per_atom": 37, "cohesive_energy_eV_per_atom": 3.14, "band_gap_eV": 3.61, "gap_is_direct": false, "least_direct_gap_eV": 3.73, "density_g_per_cm3": 3.96, "volume_Å3_per_atom": 24.77, "magnetic_order": "none", "dimensions_of_bonding": 3, "is_polar": true, "nearest_neighbours_Å": {"Mg–Br": 2.64, "Li–Br": 2.65, "Ge–Br": 2.75}, "neighbours": {"Li1": "6 Br (3 at 2.66 and 3 at 2.78 Å) [LiBr₆ octahedron, angles 86 to 96°]", "Li2": "6 Br (3 at 2.65 and 3 at 2.81 Å) [LiBr₆ octahedron, angles 81 to 97°]", "Mg": "6 Br (3 at 2.64 and 3 at 2.71 Å) [MgBr₆ octahedron, angles 84 to 96°]", "Ge": "6 Br (3 at 2.75 and 3 at 2.86 Å) [GeBr₆ octahedron, angles 84 to 97°]", "Br1": "2 Li at 2.66 and 2.81 Å, 1 Mg at 2.71 Å and 1 Ge at 2.75 Å", "Br2": "1 Mg at 2.64 Å, 2 Li at 2.65 and 2.78 Å and 1 Ge at 2.86 Å"}, "shortest_distances_of_other_pairs_Å": {"Li–Ge": 3.51, "Li–Mg": 3.57}, "lowest_mixture_of_other_formulas": [{"formula": "Li2MgBr4", "space_group": "Cmmm", "share_of_atoms": 0.7, "formation_energy_eV_per_atom": -1.727, "structure_is_from": "the Materials Project"}, {"formula": "GeBr2", "space_group": "P2_1/c", "share_of_atoms": 0.3, "formation_energy_eV_per_atom": -0.563, "structure_is_from": "the Materials Project"}], "energy_above_that_mixture_meV_per_atom": 37}, "notes_on_the_results": {"notes": ["Through its 6 Br, Li1 shares a face with 1 Ge, edges with 3 Mg, and corners with 6 Li (Li–Br–Li 131 to 136°) and 3 Ge. Through its 6 Br, Li2 shares a face with 1 Mg, edges with 3 Ge, and corners with 6 Li (Li–Br–Li 131 to 136°) and 3 Mg. Through its 6 Br, Mg shares a face with 1 Li, edges with 3 Li, and corners with 3 Li and 6 Ge. Through its 6 Br, Ge shares a face with 1 Li, edges with 3 Li, and corners with 3 Li and 6 Mg.", "No moments survive from a start with parallel spins.", "The band gap is indirect, from a point near k = (0.3, −0.2, 0.41) to the zone-boundary point k = (0.5, 0, 0.5). The least direct gap lies at a point near k = (0.37, −0.12, 0.4). Here k is in the reciprocal axes of the conventional cell."], "on_the_method": {"known_error": "On compounds with a large volume per atom in our tests, it missed measured formation enthalpies by 0.06 eV per atom and volumes by 1.7% on average. Its competing phases and elements may have used any of our builds. Put on one zero, their energies agreed within 0.13 meV per atom in nine of ten, but about one magnetic run in fifty ended in another state."}}, "run_times": {"relaxation_and_ground_state": ["The learned potential PET-MAD, first guess at the structure, which DFT may not use (10 atoms): 16 s on 4 vCPUs (AMD EPYC).", "r²SCAN+rVV10 single point, 2 runs (10 atoms): 15 s (50 k-points, spin-polarised) and 19 s (196 k-points) on 4 vCPUs (Intel Xeon).", "r²SCAN+rVV10 relaxation (10 atoms, 50 k-points, 6 steps): 7 s on 16 vCPUs (Intel Xeon).", "r²SCAN+rVV10 single point with band energies, 3 runs (10 atoms, 50 k-points): from 14 s (bands at 30 k-points) to 20 s (bands at 42 k-points) on 4 vCPUs (Intel Xeon), summing to 51 s.", "Together these used 8.6 vCPU-minutes."]}}